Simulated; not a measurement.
{"step": "H2O2* → OOH* + H*", "covered_by": "hfac*, 3 in the cell, or 1.9 a nm²", "abbreviations": {"hfac": "hexafluoroacetylacetonate, C5HO2F6"}, "face": "Ir(111)", "about": "Part of a network of reactions for the thermal atomic layer deposition of Ir on itself. The slab was cut from the crystal at rev-vdW-DF2's lattice (a = 3.859 Å), and is 11.1 Å thick, with its lowest 67% of atoms held. In rev-vdW-DF2's tests of this slab with Cl, CO and an adatom, a finer k-mesh than the energies' moved an energy of adsorption by up to 0.02 eV (1.0%), a wider cell (where the site was the same) by 0.05 eV (2.3%), and more held layers by 0.06 eV (2.9%), where the percentages are of those energies' mean size.", "method": "Plane-wave PAW DFT in our DFT code. rev-vdW-DF2 made the structures and vibrations, from starts that learned potentials proposed, and r²SCAN+rVV10, optB88-vdW and RPBE are single points on those structures. optB88-vdW is close kin to rev-vdW-DF2, so their agreement shows little. RPBE has no dispersion, so it binds large fragments too weakly, to the slab and to each other. A star marks what is adsorbed. Energies are electronic, with no zero-point energy unless they say so. PET-MAD ran with D3 dispersion. The slab is Ir150, with its lowest 100 atoms held, in a cell of 1.61 nm² by 30 Å, with a dipole correction. Its k-mesh is 2×2 shifted for structures and 3×3 shifted for energies, which are extrapolated from a Gaussian smearing of 0.2 eV. Each energy had a search for lower electronic states. rev-vdW-DF2's also tested for a magnet, and the other methods have spin only where it found one. In a bond or a structure the slab's atoms are marked (s) and the layer's (l), and z is from the slab's highest atom under the layer alone. Atoms count as bonded within 1.22 times the sum of their covalent radii plus 0.1 Å, and hollows of different stacking aren't told apart. Wavenumbers are with the slab held still, so by the reduced mass the stretch of a bond to one of its atoms is too low, by up to about half where that atom is much the lighter. The layer is held still too, so the stretch of a heavy atom's bond to one of its light atoms can be several times too low. The layer's copies are spectators, and whatever the equation names is added to them. Every structure has that same count, which stay whole on the slab but are arranged anew, and its energy is taken against the layer alone, as its own search arranged it, which needn't be the lowest way. What is added can squeeze the spectators into the rest of a small cell, which can cost more than on a wide face at this coverage. Only a metal atom that is added, bare or in a complex, may bond to spectators, and not if one of its ligands is their like. Any other bond to one counts as another species, and so as another step. Whether such a layer would form, or last at a process's temperature, isn't tested here. Each reactant and product is at its lowest found, in a cell of its own with the whole layer.", "the_layer_alone_in_rev-vdW-DF2": {"copies_by_their_bonds": {"C to 1 Ir (×2); O to 1 Ir (×2)": 3}}, "search": "The learned potential PET-MAD began 18 scans and 40 guesses with the bonds half made, tried tops in 80 further arrangements of the spectators, and refined the lowest. Another search began from a low pose of H2O2* that DFT had relaxed, and DFT also tried pulling that apart. DFT tried only the lowest few paths, and a lower one may exist. Moves between sites, of the spectators too, are taken to be faster than the step.", "known_errors": ["Against 15 barriers of small molecules on Ru, Rh, Ir and NiAl, derived from measurements (three are those of functionals that match molecular beams, one of them RPBE), the mean absolute error was 0.41 eV (46% of the mean size) in rev-vdW-DF2, 0.50 (55%) in r²SCAN+rVV10, 0.35 (39%) in optB88-vdW and 0.16 (18%) in RPBE. On average rev-vdW-DF2 put the 7 from the gas 0.56 eV (77%) too low, the 5 splittings on the surface 0.29 eV (31%) too low and the 3 recombinations 0.28 eV (22%) too high. In rev-vdW-DF2, 29 differences between them of over 0.2 eV (0.87 on average) were 58% off, and 86% had the right sign. So rev-vdW-DF2 missed our pass mark (0.2 eV and 25%, with differences under 50% off and 85% right in sign). RPBE met it. Trends between faces are barely tested. No measured case had a halogen, a precursor or a large ligand, or was on Mo or a silicide.", "That check is of clean faces. Among spectators only two values were checked, water's binding among O on Ru and CO's barrier to burning among O on Rh (with 0.44 of a layer, against the measured 0.5), and the mean absolute error was 0.18 eV (20% of the mean size) in rev-vdW-DF2, 0.33 (37%) in r²SCAN+rVV10, 0.18 (21%) in optB88-vdW and 0.27 (30%) in RPBE. These are too few for a pass.", "A lower arrangement may exist. A fragment that is no step's reactant has seldom had such a start.", "Of 161 random states and tops on covered faces, a search twice as long from another seed found one lower by over 0.1 eV for 29 (18%), by 1.12 eV at most, and only a higher one for 25. It found one for 1 of the 2 that had none.", "In 14 random cases with no spin in the narrower cells, VASP's r²SCAN+rVV10 gave the saddles' heights over their two ends within 0.008 eV of this program's on average (1.0% of their mean size), and 0.04 eV at worst."], "outcome": "On the lowest proposed path DFT couldn't converge this step's saddle, so the barrier is only an estimate, which may be too high or too low. The top is no stationary point: DFT relaxed it with its reacting coordinates held where PET-MAD's path was highest, and with springs on any other bond within the adsorbate that was about to part. ", "top_above_the_reactants_eV": {"clean": {"rev-vdW-DF2": 0.55, "r²SCAN+rVV10": 0.63, "optB88-vdW": 0.58, "RPBE": 0.63}}, "top_above_the_free_molecule_eV": {"clean": {"rev-vdW-DF2": -0.11, "r²SCAN+rVV10": -0.22, "optB88-vdW": -0.09, "RPBE": 0.55}}, "in_rev-vdW-DF2": {"apart": {"H2O2*": "O to 1 Ir", "H*": "H to 1 Ir"}, "at_the_top": {"bonds_to_the_slab_Å": {"O1–Ir(s)": [2.19], "O3–Ir(s)": [2.12], "H4–Ir(s)": [1.77]}, "own_bonds_Å": {"O1–H2": 0.99, "O1–O3": 1.5}, "bader_charge_e": -0.14, "bader_charges_e": {"O1": -0.58, "H2": 0.61, "O3": -0.4, "H4": 0.24}, "work_function_eV": {"the_layer_alone": 6.14, "with_it": 5.98}, "wavenumbers_cm-1": "980i 173 186 212 294 416 609 667 888 1071 1203 3417", "to_the_nearest_spectators_Å": ["H2–F(l) 1.89", "O3–F(l) 2.67", "O1–F(l) 3.99"], "structure_Å": "O1 0.00 0.00 1.99; H2 0.81 0.05 2.56; O3 -0.28 -1.48 1.95; H4 0.91 -1.88 1.41; Ir(s) 0.48 0.50 -0.08; Ir(s) -0.88 -1.86 -0.05; Ir(s) 1.87 -1.92 -0.08; F(l) 2.25 1.17 3.07; F(l) -1.08 -3.76 3.08; F(l) -3.58 1.47 2.95"}}, "notes": ["OOH* has no energy on this layer, as no state was found in which both stay whole, with no bond between them that would count as another species.", "Some of the clean face's values are from a cell of another width.", "Past the top further bonds part, to give OH* + H* + O*, so the path doesn't end at the equation's products.", "In RPBE the reactant lies above the free molecule at this structure, so barriers and rates from that state mean little there."], "doubts": ["The barrier to getting through the layer from the gas has no estimate here, and may be what limits this step.", "Some of these results are doubtful; see the notes after them."], "notes_on_the_results": {"doubts": ["In rev-vdW-DF2 3 of 4 starts of H2O2* didn't stay as they were. The lowest of those became 2 OH*, 2.04 eV below the given state, which may be short-lived."]}, "run_times": ["a search for a fragment's layers with the learned potential PET-MAD (234 atoms): 5,997 s on 16 vCPUs (AMD EPYC).", "anneals by molecular dynamics, and relaxations with a learned potential, and not DFT (192 atoms): 169 s on one shared H100.", "relaxations with a learned potential, and not DFT (192 atoms): 3 s on one shared H100.", "rev-vdW-DF2 relaxation of a slab in our DFT code, 4 runs (192 atoms): 476 to 725 s each on 16 vCPUs (AMD EPYC).", "a run of our DFT code that needed more memory, 3 runs (192 to 196 atoms): 425 to 523 s each on 16 vCPUs (AMD EPYC, Intel Xeon).", "a run of our DFT code that needed more memory (192 atoms): 1,212 s on 32 vCPUs (AMD EPYC).", "rev-vdW-DF2 single point on a slab in our DFT code, with a search for lower electronic states (192 atoms): 1,584 s on 60 vCPUs (Intel Xeon).", "a search for a fragment's poses with the learned potential PET-MAD (154 atoms): 381 s on 16 vCPUs (AMD EPYC).", "a search for a step's saddles with the learned potential PET-MAD, 3 runs (154 to 196 atoms): 3,371 to 4,056 s each on 16 vCPUs (Intel Xeon).", "a search for a fragment's poses among spectators with the learned potential PET-MAD (196 atoms): 1,470 s on 16 vCPUs (AMD EPYC).", "rev-vdW-DF2 search for a saddle and its ends in our DFT code, with the learned potential PET-MAD choosing the steps, 3 runs (196 atoms): 4,110 to 21,583 s each on 16 vCPUs (AMD EPYC, AMD EPYC 9755, Intel Xeon).", "rev-vdW-DF2 single point on a slab in our DFT code, with a search for lower electronic states, 2 runs (192 to 196 atoms): 1,098 to 1,171 s each on 32 vCPUs (AMD EPYC, Intel Xeon).", "r²SCAN+rVV10 single point on a slab in our DFT code, with a search for lower electronic states, 2 runs (192 to 196 atoms): 1,015 to 1,039 s each on 16 vCPUs (AMD EPYC, Intel Xeon).", "optB88-vdW single point on a slab in our DFT code, with a search for lower electronic states, 2 runs (192 to 196 atoms): 344 to 357 s each on 16 vCPUs (AMD EPYC, Intel Xeon).", "RPBE single point on a slab in our DFT code, with a search for lower electronic states, 2 runs (192 to 196 atoms): 300 to 304 s each on 16 vCPUs (AMD EPYC, Intel Xeon).", "rev-vdW-DF2 single point on a slab in our DFT code, with a search for lower electronic states (192 atoms): 203 s on 16 vCPUs (AMD EPYC).", "rev-vdW-DF2 force constants of an adsorbate by finite differences in our DFT code (196 atoms): 1,817 s on 16 vCPUs (Intel Xeon)."]}